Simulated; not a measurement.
{"material": "amorphous Sb₄₇S₅₃", "family": "infrared chalcogenide glasses", "design": {"base": "S", "second": "Sb", "second_percent": 47, "third": null, "third_percent": 0, "fourth": null, "fourth_percent": 0}, "nominal_atomic_percent": {"S": 53.0, "Sb": 47.0}, "method": "A learned potential (a NEP) cooled 6 melts of about 100 atoms (starting temperature 1200 K) at 0.7 K/ps, under 0.3 GPa, and another, PET-MAD, annealed them. r²SCAN+rVV10 then relaxed each glass's atoms and volume at 0 K. The melts were cooled under a load, which was chosen to bring six trial glasses near their measured densities. So fast a quench leaves more disorder than a real glass has, and the composition may really crystallise or unmix. VASP then calculated the cells in r²SCAN+rVV10 at one k-point, without spin. A cell counts as relaxed if no force is over 0.15 eV/Å. A learned potential proposes how the ions follow a strain or a field, and directions in which it slides are pinned. That can leave one cell's modulus a fifth too high. The moduli are Voigt's averages, an upper bound. Neighbours are counted within 0.4 Å of the sum of their covalent radii but not across four-membered rings, and their means are over the atoms. The mean bond length averages each kind of bond's median. The formation energy is from the elements' crystals and molecules, whose runs had their own cutoff and k-meshes, with no correction. The electrons' responses are plain r²SCAN's. The spectrum is of independent electrons on a finer mesh, with the empty bands raised by HSE06's shift. Tauc's line is fitted where α is 100,000 to 400,000 per cm. The index is at 1550 nm, from that spectrum alone. The index leaves out the defects' absorption, below the Tauc gap or under 0.25 eV in r²SCAN. A nearly gapless cell's index can be a fifth from the others'.", "check_against_measurements": {"summary": "Against measurements on chalcogenide films and glasses, this method's mean error, and its root-mean-square error in a change, were: density 3% low and 4% (32 cases, and 1 with no value); Young's modulus 14% low and 20% (32 cases); index 7% high and 11% (18 cases); dielectric constant κ 4% high and 24% (8 cases, and 2 with no value); Tauc gap 22% low and 29% (27 cases). Over amorphous materials of all sorts, they were 1% high and 2% for 50 bond lengths, and 1% high and 13% for 53 coordination numbers. Between like materials the Tauc gap did no better than predicting no change. There were too few cases to judge dielectric constant κ. No formation energy or thermal conductivity was compared.", "properties": {"density": {"bar": "met", "least_change_taken_as_resolved": "10%"}, "Young's modulus": {"bar": "missed, with an error in a change of 20%, against a bar of 13% and 44% for predicting no change", "least_change_taken_as_resolved": "22%"}, "refractive index": {"bar": "missed, with an error in a change of 11%, against a bar of 3.5% and 22% for predicting no change", "least_change_taken_as_resolved": "13%"}, "mean bond length": {"bar": "missed, with an error in a change of 2.7% among films, against a bar of 2% and 22% for predicting no change", "least_change_taken_as_resolved": "4%"}, "mean coordination number": {"bar": "missed, with an error in a change of 13% (15% among films), against a bar of 10% and 69% for predicting no change", "least_change_taken_as_resolved": "17%"}}, "failed": {"Tauc gap, between like materials": "an error in a change of 29%, against a bar of 9% and 24% for predicting no change"}}, "remarks": ["Tauc's line is fitted to the cells' mean r²SCAN spectrum of independent electrons, raised by that much, where α is 100,000 to 400,000 cm⁻¹."], "density_g_per_cm3": {"mean": 4.327, "standard_error": 0.027, "cells": 6}, "youngs_modulus_gpa": {"mean": 20.53, "standard_error": 0.839, "cells": 6}, "refractive_index": {"mean": 3.083, "standard_error": 0.031, "cells": 4}, "static_dielectric_constant": {"mean": 17.613, "standard_error": 0.524, "cells": 2}, "tauc_gap_ev": {"mean": 1.288, "standard_error": 0.081, "cells": 4}, "mean_coordination": {"mean": 2.547, "standard_error": 0.02, "cells": 6}, "mean_bond_length_angstrom": {"mean": 2.548, "standard_error": 0.002, "cells": 6}, "formation_energy_ev_per_atom": {"mean": -0.156, "standard_error": 0.004, "cells": 6}, "reuss_lower_bound_on_youngs_modulus_gpa": 17.189, "neighbours": {"S": {"Sb": {"number": 2.085, "median_distance_angstrom": 2.492}}, "Sb": {"S": {"number": 2.351, "median_distance_angstrom": 2.492}, "Sb": {"number": 0.716, "median_distance_angstrom": 2.916}}}, "spectrum": {"note": "Near and below the gap it includes the defect states that so fast a quench leaves.", "photon_energy_ev": [0.3, 0.8, 1.3, 1.8, 2.3, 2.8, 3.3, 3.8, 4.3], "epsilon_2": [0.0, 0.046, 0.999, 2.466, 5.145, 7.627, 10.066, 11.566, 11.837]}, "notes_on_the_results": {"remarks": ["Cell 2 gave no response to a field. The electrons didn't reach self-consistency.", "Cell 3 gave no ions' response. The learned potential, which proposes the ions' moves, kept sliding into other minima.", "HSE06's highest filled and lowest empty levels at Γ, which may be a defect's, lie 1.48, 1.51, 0.89, 0.98 eV apart in the cells. It puts the six levels on each side of the gap 0.39 eV further apart, on average, than r²SCAN does.", "The cells' own indices are 3.021, 3.073, 3.168, 3.067, and those cells' mean density is 4.319 g/cm³."]}, "run_times": ["melt and quench on a learned NEP in LAMMPS, and an anneal on PET-MAD-S 1.6, 6 runs (98 to 102 atoms): 1,038 to 1,105 s each on 4 vCPUs (AMD EPYC).", "r²SCAN+rVV10 relaxation in VASP, 6 runs (98 to 102 atoms): 253 to 997 s each on 16 vCPUs (AMD EPYC, Intel Xeon).", "r²SCAN response to a field in VASP, 3 runs (98 to 102 atoms): 2,310 to 2,393 s each on 16 vCPUs (AMD EPYC).", "r²SCAN+rVV10 force constants in VASP, 2 runs (98 to 102 atoms): 546 to 966 s each on 16 vCPUs (AMD EPYC, Intel Xeon).", "r²SCAN+rVV10 elastic constants in VASP, 6 runs (98 to 102 atoms): 655 to 2,124 s each on 16 vCPUs (AMD EPYC, Intel Xeon).", "HSE06 levels in VASP, 4 runs (98 to 102 atoms): 139 to 240 s each on 16 vCPUs (AMD EPYC, Intel Xeon).", "r²SCAN optical spectrum in VASP, 4 runs (98 to 102 atoms): 535 to 795 s each on 16 vCPUs (AMD EPYC).", "r²SCAN response to a field in VASP, with no result: 10,128 s on 16 vCPUs (AMD EPYC).", "r²SCAN+rVV10 force constants in VASP, with no result: 161 s on 16 vCPUs (Intel Xeon)."]}